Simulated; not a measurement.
{"material": "amorphous SiO₂/largely crystalline HfO₂ with an oxide layer of 75% Th and 25% Ba", "family": "dipole layers between amorphous silica and largely crystalline hafnia", "design": {"dopant": "Th", "codopant": "Ba", "share": 25}, "added_cations_1e14_per_cm2": {"Ba": 1.81, "Th": 5.44}, "method": "Learned potentials made this structure. NEP89 quenched the two films, and PET-MAD relaxed them, and then, with every mass set to 25 u, melted the middle of the stack at 5000 K, held it at 3200 K for 4.5 ps, cooled it to 1400 K in 9 ps and then to 100 K, and relaxed it. r²SCAN at 500 eV (PAW, Γ point, dipole correction) then relaxed it for up to 12 steps, towards 0.12 eV/Å. Atoms tagged 0 stayed where the potentials put them, and those tagged 2 moved as one body. The undoped stacks' and crystalline oxides' values were calculated beforehand in the DFT code, with the same PAW files. A threshold shift is the vacuum step of a blank, which is the same stack with a layer of HfO₂, less this stack's.", "check_against_measurements": "This method missed its check: for six elements, differences between mean shifts were 0.32 V off, where 0.25 was allowed and predicting no change gives 0.44. That supports a large change's direction, and not its size. The other quantities are unchecked. No measured shift was compared for Ba. No measured shift was compared for Th.", "limits": "There is no silicon channel, gate metal or fixed charge, and the layer was put at the interface by hand. The potentials have no explicit long-range electrostatics. PET-MAD's energies favour large dipoles more than r²SCAN's do, so it probably exaggerates differences between layers. The slab's free faces can set its gap. The melt's height is fixed by an assumed volume for each oxide, which the added thickness mostly repeats.", "note": "This is one small glass. Its step scatters from glass to glass by 0.6 to 1.2 V, depending on the layer, so only the mean of many is a prediction. A state's shares are as the DFT code divides it among the atoms, and another division would give other shares.", "zero_of_the_shifts": "The blank only adds HfO₂ to HfO₂, which should shift nothing, yet its vacuum step lies 0.26 ± 0.05 V from that of the stack with no layer, for an unknown cause. So the zero of these shifts is unsure by about that much, and those from the blank were mostly more negative than the measured ones.", "threshold_shift_of_all_cells_V": {"mean": -0.793, "standard_error": 0.072, "cells": 128, "mean_from_the_stack_with_no_layer": -0.529}, "r2SCAN": {"vacuum_step_hafnia_less_silica_eV": 0.802, "slab_gap_eV": 3.462, "highest_filled_state_shares": {"O": 0.95, "Si": 0.0, "Hf": 0.04, "Th": 0.0, "Ba": 0.0}, "lowest_empty_state_shares": {"O": 0.65, "Si": 0.24, "Hf": 0.0, "Th": 0.09, "Ba": 0.01}, "threshold_shift_V": -1.256, "largest_force_left_eV_per_angstrom": 0.094, "dopants": {"Ba": {"effective_coordination_number": 5.1, "oxygen_bond_angstrom": 2.66, "share_of_its_oxygens_on_Si": 0.83, "share_of_its_oxygens_on_Hf": 0.33}, "Th": {"effective_coordination_number": 5.85, "oxygen_bond_angstrom": 2.354, "share_of_its_oxygens_on_Si": 0.54, "share_of_its_oxygens_on_Hf": 0.61}}, "Si_O_Si_bridges": 38, "oxygens_on_one_Si": 20, "O_O_bonds": 0}, "structure_from_the_learned_potentials": {"cell_angstrom": [10.5, 10.5, 30.0], "elements": "O O Si Si Si O O O Si O O Si O O Si O Si O Si Si O O O O O Si O Si O O O O Si O Si Si O O Si O O O O Si O O O O O O Si O O Si O O O O O O Si O Si O Si Si O O O Si Si O O O O O O O Hf O O Hf O Hf O Hf Hf O Hf O Hf Hf O O Hf O O O Hf O O O O O O Hf O O Hf O O Hf O O Hf O Hf O Hf O Hf Hf Hf O Hf O Hf O O O Hf O O O O O O O O O Hf O O Hf O O O Th O Ba Th O O O Th O O Th Ba O Th Th O O O O", "tags": "1110001110011001101110100001111000000010001001111010111100111110101110002211112111212211122112112221222112211121111121111221221112121211221111121111111111111111111111", "positions_angstrom": [[3.242, 0.397, 10.183], [8.531, 10.275, 11.055], [0.0, 3.089, 14.945], [5.177, 0.056, 6.892], [10.236, 8.836, 7.278], [8.065, 0.122, 8.591], [0.249, 5.04, 11.553], [0.162, 0.843, 9.985], [6.346, 8.696, 14.417], [1.141, 4.42, 7.672], [4.697, 5.555, 5.712], [0.481, 6.54, 11.037], [3.717, 6.684, 16.277], [2.021, 5.082, 5.307], [1.091, 3.98, 6.106], [9.56, 7.349, 11.082], [4.698, 6.138, 15.1], [6.965, 6.523, 6.855], [9.349, 10.367, 9.626], [4.785, 3.991, 9.33], [1.227, 6.374, 9.56], [5.476, 10.496, 8.455], [7.963, 6.699, 9.219], [4.266, 1.364, 6.493], [8.49, 2.088, 6.863], [3.159, 6.142, 5.838], [2.283, 10.496, 5.522], [4.803, 0.755, 9.746], [0.977, 6.902, 14.548], [1.742, 2.585, 10.468], [5.618, 4.416, 10.665], [9.384, 10.019, 6.482], [2.674, 8.983, 6.036], [4.204, 9.258, 6.613], [2.622, 1.268, 6.506], [8.585, 3.684, 6.519], [8.774, 4.814, 7.699], [2.877, 6.382, 7.425], [1.863, 1.207, 9.664], [6.706, 0.15, 6.286], [2.934, 7.616, 5.154], [1.292, 8.655, 6.867], [0.878, 9.46, 13.977], [8.154, 0.487, 7.013], [1.854, 2.555, 5.927], [6.92, 8.246, 10.91], [3.294, 4.708, 9.362], [5.555, 7.242, 14.157], [7.742, 2.773, 16.658], [9.471, 7.399, 7.085], [6.264, 2.194, 16.943], [7.084, 4.106, 5.928], [7.429, 5.838, 11.691], [6.998, 9.78, 11.482], [5.824, 0.262, 10.926], [1.471, 7.426, 11.979], [10.009, 3.853, 5.672], [5.543, 4.683, 8.075], [3.129, 8.287, 13.74], [1.134, 3.153, 13.763], [8.002, 7.02, 10.772], [8.254, 3.362, 11.118], [1.53, 8.058, 13.553], [2.164, 1.002, 8.065], [6.996, 4.244, 11.608], [2.068, 5.464, 8.488], [6.742, 9.579, 13.051], [4.776, 2.36, 9.381], [5.377, 9.65, 15.251], [8.352, 6.4, 7.718], [6.032, 5.204, 6.602], [10.206, 9.215, 8.859], [9.428, 3.324, 23.202], [1.922, 10.184, 22.583], [9.94, 1.706, 21.089], [6.468, 3.785, 13.054], [10.186, 10.47, 19.069], [2.495, 3.221, 19.068], [3.365, 8.584, 23.032], [10.133, 6.459, 19.17], [7.649, 4.732, 21.206], [7.853, 6.681, 16.431], [10.006, 8.668, 24.846], [5.899, 3.732, 21.796], [1.953, 1.589, 24.508], [3.134, 1.548, 22.845], [9.388, 8.406, 18.945], [5.086, 5.779, 21.941], [7.359, 3.781, 14.868], [4.182, 3.366, 22.998], [8.739, 1.405, 22.997], [0.71, 0.037, 20.856], [4.282, 9.719, 17.813], [6.863, 4.74, 23.742], [5.984, 0.116, 21.941], [5.083, 3.861, 19.982], [9.819, 7.018, 22.961], [7.265, 7.731, 24.773], [5.99, 6.604, 23.821], [7.687, 0.129, 20.754], [9.933, 10.159, 22.707], [1.557, 3.54, 22.708], [2.034, 8.636, 24.662], [6.907, 2.091, 22.467], [4.842, 7.154, 19.142], [0.679, 6.91, 24.422], [1.776, 6.8, 22.723], [2.098, 1.679, 21.08], [5.908, 7.429, 20.842], [2.442, 5.028, 20.97], [1.945, 5.015, 24.731], [8.447, 1.061, 19.278], [2.357, 10.237, 19.584], [7.858, 2.889, 19.369], [1.253, 2.944, 17.4], [4.75, 1.541, 21.217], [8.772, 5.228, 22.963], [0.261, 1.821, 15.949], [1.128, 3.43, 20.684], [7.524, 7.975, 19.634], [1.104, 6.622, 20.68], [3.076, 5.16, 23.022], [0.565, 3.372, 24.402], [0.246, 8.507, 20.557], [8.435, 8.527, 23.368], [9.948, 1.407, 24.69], [6.254, 9.199, 18.256], [10.267, 4.988, 21.21], [10.473, 3.481, 18.918], [7.432, 10.321, 23.366], [3.121, 8.491, 18.972], [9.969, 5.198, 24.743], [4.964, 3.052, 17.472], [5.449, 8.376, 22.584], [7.472, 7.048, 22.284], [5.388, 9.453, 20.24], [3.994, 6.751, 24.083], [4.36, 0.008, 23.27], [9.129, 2.889, 14.056], [3.036, 8.048, 21.054], [8.763, 4.644, 19.493], [8.141, 9.862, 17.923], [5.811, 2.148, 15.338], [0.74, 10.257, 24.296], [0.139, 4.27, 16.073], [7.758, 5.519, 18.065], [7.785, 8.282, 14.972], [1.188, 6.489, 16.663], [5.784, 5.089, 15.772], [4.22, 6.722, 11.925], [3.172, 9.879, 15.531], [9.559, 7.699, 16.994], [2.559, 4.333, 16.72], [1.894, 8.602, 17.206], [3.696, 3.03, 15.008], [2.744, 1.559, 16.937], [8.345, 5.419, 15.006], [10.415, 2.949, 11.796], [9.428, 10.127, 15.445], [6.28, 7.724, 17.021], [4.211, 5.063, 18.394], [3.933, 1.408, 19.107], [3.292, 1.14, 14.253], [6.264, 0.967, 18.045], [3.884, 5.221, 14.011], [2.235, 6.571, 18.866]]}, "structure_after_r2SCAN": {"cell_angstrom": [10.5, 10.5, 30.0], "elements": "O O Si Si Si O O O Si O O Si O O Si O Si O Si Si O O O O O Si O Si O O O O Si O Si Si O O Si O O O O Si O O O O O O Si O O Si O O O O O O Si O Si O Si Si O O O Si Si O O O O O O O Hf O O Hf O Hf O Hf Hf O Hf O Hf Hf O O Hf O O O Hf O O O O O O Hf O O Hf O O Hf O O Hf O Hf O Hf O Hf Hf Hf O Hf O Hf O O O Hf O O O O O O O O O Hf O O Hf O O O Th O Ba Th O O O Th O O Th Ba O Th Th O O O O", "tags": "1110001110011001101110100001111000000010001001111010111100111110101110002211112111212211122112112221222112211121111121111221221112121211221111121111111111111111111111", "positions_angstrom": [[3.276, 0.429, 10.181], [8.603, 10.388, 11.035], [0.338, 3.19, 14.749], [5.177, 0.056, 6.892], [10.236, 8.836, 7.278], [8.065, 0.122, 8.591], [0.396, 5.223, 11.581], [0.224, 0.859, 9.94], [6.704, 8.777, 14.36], [1.141, 4.42, 7.672], [4.697, 5.555, 5.712], [0.576, 6.694, 10.992], [4.069, 6.812, 16.073], [2.021, 5.082, 5.307], [1.091, 3.98, 6.106], [9.614, 7.441, 11.05], [5.018, 6.23, 14.902], [6.965, 6.523, 6.855], [9.394, 10.408, 9.61], [4.784, 4.017, 9.342], [1.205, 6.427, 9.469], [5.476, 10.496, 8.455], [7.986, 6.715, 9.215], [4.266, 1.364, 6.493], [8.49, 2.088, 6.863], [3.159, 6.142, 5.838], [2.283, 10.496, 5.522], [4.83, 0.799, 9.741], [1.248, 7.194, 14.341], [1.81, 2.661, 10.335], [5.636, 4.443, 10.654], [9.384, 10.019, 6.482], [2.674, 8.983, 6.036], [4.204, 9.258, 6.613], [2.622, 1.268, 6.506], [8.585, 3.684, 6.519], [8.774, 4.814, 7.699], [2.877, 6.382, 7.425], [1.9, 1.23, 9.654], [6.706, 0.15, 6.286], [2.934, 7.616, 5.154], [1.292, 8.655, 6.867], [1.14, 9.753, 13.638], [8.154, 0.487, 7.013], [1.854, 2.555, 5.927], [7.011, 8.365, 10.837], [3.297, 4.731, 9.349], [5.867, 7.371, 14.032], [8.113, 2.867, 16.487], [9.471, 7.399, 7.085], [6.659, 2.216, 16.761], [7.084, 4.106, 5.928], [7.4, 5.95, 11.661], [7.077, 9.889, 11.44], [5.894, 0.363, 10.887], [1.627, 7.665, 11.762], [10.009, 3.853, 5.672], [5.543, 4.683, 8.075], [3.397, 8.504, 13.509], [1.385, 3.25, 13.502], [8.06, 7.105, 10.76], [8.342, 3.554, 10.98], [1.788, 8.336, 13.322], [2.164, 1.002, 8.065], [7.05, 4.33, 11.549], [2.068, 5.464, 8.488], [6.853, 9.716, 12.994], [4.787, 2.39, 9.339], [5.845, 9.719, 15.322], [8.352, 6.4, 7.718], [6.032, 5.204, 6.602], [10.206, 9.215, 8.859], [9.954, 3.338, 22.955], [2.448, 10.199, 22.336], [10.481, 1.748, 20.834], [6.604, 3.761, 12.984], [10.704, 10.49, 18.832], [2.939, 3.226, 18.815], [3.89, 8.599, 22.784], [10.544, 6.496, 18.989], [8.141, 4.793, 20.94], [8.376, 6.771, 16.184], [10.532, 8.682, 24.599], [6.428, 3.737, 21.551], [2.478, 1.604, 24.261], [3.659, 1.562, 22.598], [9.86, 8.448, 18.746], [5.6, 5.789, 21.703], [7.676, 3.846, 14.732], [4.707, 3.381, 22.751], [9.265, 1.419, 22.75], [1.224, 0.042, 20.629], [4.706, 9.742, 17.646], [7.389, 4.755, 23.495], [6.512, 0.126, 21.71], [5.552, 3.851, 19.766], [10.344, 7.032, 22.714], [7.791, 7.745, 24.526], [6.516, 6.619, 23.574], [8.278, 0.14, 20.572], [10.459, 10.174, 22.46], [2.083, 3.554, 22.461], [2.559, 8.65, 24.415], [7.436, 2.107, 22.228], [5.301, 7.171, 18.902], [1.205, 6.925, 24.174], [2.302, 6.814, 22.476], [2.625, 1.7, 20.831], [6.408, 7.451, 20.597], [2.946, 5.05, 20.675], [2.471, 5.029, 24.484], [8.98, 1.106, 19.096], [2.856, 10.229, 19.402], [8.309, 2.904, 19.193], [1.713, 2.983, 17.15], [5.268, 1.543, 20.992], [9.298, 5.242, 22.716], [0.642, 1.915, 15.715], [1.6, 3.418, 20.449], [7.996, 7.964, 19.355], [1.545, 6.615, 20.469], [3.602, 5.175, 22.775], [1.09, 3.387, 24.155], [0.762, 8.525, 20.329], [8.961, 8.542, 23.121], [10.474, 1.422, 24.443], [6.696, 9.221, 17.981], [10.766, 4.98, 20.978], [10.921, 3.478, 18.667], [7.958, 10.335, 23.119], [3.562, 8.483, 18.753], [10.495, 5.213, 24.496], [5.348, 3.064, 17.262], [5.975, 8.39, 22.337], [7.992, 7.08, 22.034], [5.951, 9.49, 19.995], [4.52, 6.765, 23.836], [4.886, 0.023, 23.022], [9.424, 2.97, 13.909], [3.586, 8.066, 20.823], [9.232, 4.665, 19.225], [8.595, 9.923, 17.748], [6.229, 2.128, 15.16], [1.266, 10.272, 24.049], [0.524, 4.376, 15.847], [8.315, 5.493, 17.713], [8.213, 8.377, 14.703], [1.656, 6.578, 16.391], [5.995, 5.043, 15.507], [4.436, 6.957, 11.775], [3.59, 10.028, 15.418], [10.043, 7.782, 16.785], [2.998, 4.37, 16.459], [2.309, 8.7, 16.98], [4.212, 3.16, 14.726], [3.12, 1.511, 16.758], [8.607, 5.513, 14.695], [10.52, 3.118, 11.693], [9.871, 10.175, 15.349], [6.775, 7.701, 16.774], [4.555, 5.052, 18.299], [4.391, 1.392, 18.916], [3.723, 1.253, 14.053], [6.666, 0.981, 17.83], [4.16, 5.402, 13.774], [2.637, 6.599, 18.616]]}, "run_times": ["melt and quench of 2 cells with the learned potential PET-MAD, 64 runs (166 atoms): 2,287 to 4,981 s each on 4 vCPUs (AMD EPYC, Intel Xeon).", "r²SCAN relaxation, 128 runs (166 atoms): 161 to 1,592 s each on 16 vCPUs (AMD EPYC, Intel Xeon).", "HSE06 single point, 4 runs (166 atoms): 442 to 631 s each on 16 vCPUs (AMD EPYC)."]}